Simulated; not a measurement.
{"formula": "LiBaP", "space_group": "P-6m2", "property": "orbital make-up of the electronic states", "method": {"name": "r²SCAN+rVV10, with Löwdin's projections of the states", "program": "our DFT code", "known_error": "In our tests on 61 crystals, our DFT code and VASP agreed within 0.05 eV on a centre and 1 point on a share nine times in ten, but another choice of orbitals often changes a share by 10 to 60% of itself, and typically moves a centre by 0.1 eV, or by 0.3 for an early metal's d and 0.7 for a metal's p."}, "notes": ["Our DFT code projects the states on free atoms' orbitals, made orthogonal by Löwdin's method, and our own script averages over energy, so counts and shares are approximate.", "A shell's centre is the mean energy of the middle 80% of its filled states, over all its element's atoms, and its marks are the means around their 10% and 90% points. Its count includes its share of the bonds, so a formally empty shell has one too.", "Energies are from the valence-band top, and states are counted down to −17 eV. A shell may have gaps between its marks, so its centre is a mean and needn't be a level. Weight in a distant band can pull a mark far out, and the centre too.", "The shares of the highest filled and the lowest empty state are means over any states that are degenerate with them. Those within 0.3 eV can differ, since a flatter band nearby can outweigh that state.", "The rest of the states lies in shells that aren't named, such as most elements' outer s, or in no orbital, as between the atoms. Most metals' empty p shells aren't projected on, so their neighbours' counts and shares take in part of that weight.", "The empty d shell of Ba is projected on for the shares, and not for the counts.", "The d shell of Ba is wide enough to take in part of the neighbours' states, so its weight in the filled states can be too high.", "These states are calculated without spin–orbit coupling, which would split Ba 5p.", "The remaining notes are on the crystal's structure and ground state.", "A real form can lie above another if it is made at high pressure or temperature. DFT can also misrank two forms, as r²SCAN puts rutile above anatase, and hcp Co above bcc."], "caution": "The crystal's structure or ground state is in some doubt; see the notes after the results.", "values": {"filled_shells": {"Ba 5p": {"electrons_per_atom": 6.0, "centre_eV": -13.06, "lower_mark_eV": -13.3, "upper_mark_eV": -12.6}, "P 3p": {"electrons_per_atom": 4.9, "centre_eV": -1.11, "lower_mark_eV": -2.0, "upper_mark_eV": -0.5}}, "shares_within_0.3_eV_of_the_valence_band_top_percent": {"P 3p": 83, "Ba 5d": 10, "the rest": 7}, "shares_within_0.3_eV_of_the_conduction_band_bottom_percent": {"Ba 5d": 74, "P 3p": 4, "the rest": 21}, "shares_of_the_highest_filled_state_percent": {"P 3p": 92, "the rest": 8}, "shares_of_the_lowest_empty_state_percent": {"Ba 5d": 71, "the rest": 29}}, "structure": {"cell": {"a": 4.399, "c": 4.492}, "sites": [["Li", "1a", 0, 0, 0], ["Ba", "1d", "1/3", "2/3", 0.5], ["P", "1e", "2/3", "1/3", 0]], "relaxed_in": "r²SCAN+rVV10", "starting_structure": "a calculated one from the Materials Project"}, "ground_state": {"method": "r²SCAN+rVV10", "program": "our DFT code", "energy_above_hull_meV_per_atom": 38, "magnetic_order": "none"}, "notes_on_the_results": {"notes": ["The highest energy at which Ba 5p holds most of the states is −12.77 eV, and the next band begins 3.70 eV above that.", "The remaining notes are on the crystal's structure and ground state.", "The crystal lies 38 meV per atom above another structure of this formula, one from the Materials Project in space group P6_3/mmc.", "At its size, the gap in r²SCAN+rVV10 is typically 20 to 40% too narrow, by our tests, and can be under half the real one."]}, "run_times": {"this_property": ["Our DFT code, r²SCAN+rVV10 single point with density of states, 2 runs (3 atoms, 294 k-points, 2,925-point k-mesh for the density of states): 14 to 15 s each on 4 vCPUs (AMD EPYC).", "Of these, the runs added for the analysis of the shells (methods run: r²SCAN+rVV10) used 60 vCPU-seconds.", "Of these, the runs added for the analysis of the band edges (methods run: r²SCAN+rVV10) used 56 vCPU-seconds.", "A calculation may also rest on runs that weren't added for it."]}}